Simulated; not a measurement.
{"formula": "Rb3B6O10Cl", "space_group": "R3m", "property": "band gap", "method": {"name": "HSE06, without phonons or spin–orbit coupling, but for the values that name the coupling", "program": "dft"}, "notes": ["Coordinates of k are in the reciprocal axes of the conventional cell."], "values": {"band_gap_eV": 6.86, "gap_type": "direct", "valence_top_at": "Γ", "conduction_bottom_at": "Γ", "least_direct_gap_eV": 6.86, "band_gap_with_spin_orbit_eV": 6.83}, "structure": {"cell": {"a": 10.257, "c": 9.06}, "sites": [["Rb", "9b", 0.156, 0.844, 0], ["B", "9b", 0.1474, 0.8526, 0.5588], ["B", "9b", 0.2461, 0.7539, 0.3442], ["O", "3a", 0, 0, 0.6798], ["O", "9b", 0.2176, 0.7824, 0.4947], ["O", "18c", 0.1045, 0.4373, 0.2643], ["Cl", "3a", 0, 0, 0.2115]], "relaxed_in": "r²SCAN", "starting_structure": "a guess, made by putting other elements into another crystal's structure, and relaxing or resizing it with learned potentials"}, "ground_state": {"method": "r²SCAN", "program": "dft", "energy_above_hull_meV_per_atom": 4, "band_gap_eV": 6.04, "magnetic_order": "none"}, "notes_on_the_results": {"notes": ["The valence bands are as high at a point near k = (0.11, 0.05, 0.03), to within 0.01 eV.", "The gap with spin–orbit coupling is HSE06's, less the 0.03 eV that the coupling takes from the gap in r²SCAN on this structure."], "on_the_method": {"known_error": "In our tests on 19 crystals other than halides to which it gave over 6 eV, HSE06 missed the measured gap, mostly an edge of absorption, by 0.65 eV on average, and was usually too narrow."}}, "run_times": {"this_property": ["HSE06 single point with band energies (20 atoms, 3×3×3 k-mesh, bands at 4 k-points): 15 s on 16 vCPUs (AMD EPYC).", "r²SCAN+SOC single point with band energies (20 atoms, 54 k-points, with a search for the band edges over many further k-points): 50 s on 16 vCPUs (Intel Xeon).", "Together these used 17 vCPU-minutes.", "Of these, the runs added for a study of the band edges with spin–orbit coupling (methods run: r²SCAN+SOC) used 13 vCPU-minutes.", "A calculation may also rest on runs that weren't added for it."]}}